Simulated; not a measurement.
{"formula": "Ca3Ni8Zn", "space_group": "R3m", "property": "plasma frequency and Fermi velocity", "method": {"name": "r²SCAN", "program": "The DFT code and BoltzTraP2 26.3.1", "known_error": "In our tests on 28 metals, its plasma frequencies missed the measured ones by 13% in the median and were mostly too high, most of all in the magnets Fe and FeSn, at 1.7 and 2.6 times the measured."}, "notes": ["BoltzTraP2 interpolated the bands from 826 irreducible k-points. The sums over the Fermi surface are at 300 K, without spin–orbit coupling. The plasma frequency is Drude's, unscreened. All electrons are taken to have one mean free path λ, which isn't calculated. Correlations that make electrons heavier are left out.", "These are the figures of the magnetic order that is given, and can change much with that order."], "caution": "The crystal's structure or ground state is in some doubt; see the notes after the results.", "values": {"plasma_frequency_eV": 2.48, "rms_fermi_velocity_1e5_m_per_s": 2.23, "resistivity_times_mean_free_path_1e-16_ohm_m2": 20.2, "lowest_plasma_frequency_eV": 2.01, "highest_plasma_frequency_eV": 2.69, "resistivity_times_mean_free_path_along_best_axis_1e-16_ohm_m2": 17.8, "resistivity_times_mean_free_path_along_worst_axis_1e-16_ohm_m2": 27.8, "spin_polarisation_of_current_percent": -31}, "structure": {"cell": {"a": 4.932, "c": 24.246}, "sites": [["Ca", "3a", 0, 0, 0], ["Ca", "3a", 0, 0, 0.1278], ["Ca", "3a", 0, 0, 0.5082], ["Ni", "3a", 0, 0, 0.3149], ["Ni", "3a", 0, 0, 0.8157], ["Ni", "9b", 0.1656, 0.8344, 0.9017], ["Ni", "9b", 0.1699, 0.8301, 0.396], ["Zn", "3a", 0, 0, 0.6302]], "relaxed_in": "r²SCAN", "starting_structure": "a calculated one from the Alexandria database"}, "ground_state": {"method": "r²SCAN", "program": "dft", "energy_above_hull_meV_per_atom": 45, "magnetic_order": "ferromagnetic", "kind_of_order_is_decided_in_this_method": false}, "notes_on_the_results": {"notes": ["The plasma frequency is 2.69 eV in the ab plane and 2.01 along c, with a root mean square of 2.48.", "The resistivity times λ is 17.8 × 10⁻¹⁶ Ω m² in the ab plane and 27.8 along c, with a harmonic mean of 20.2.", "The mean plasma frequency is 1.46 eV for the majority spin and 2.01 eV for the minority spin, which add in squares. In these sums the two spins have 0.13 and 0.54 states per eV and atom, with root-mean-square velocities of 2.93 and 2.02 × 10⁵ m/s. With one relaxation time, the current's spin polarisation is 31%, in favour of the minority spin.", "The remaining notes are on the crystal's structure and ground state.", "The magnetic order is undecided, since the lowest states are too close to rank with confidence. DFT often gives a metal weak moments that the real one lacks, so this one's may not be real."]}, "run_times": {"this_property": ["r²SCAN single point with band energies, 8 runs (12 atoms, 512 k-points, spin-polarised): from 31 s (bands at 58 k-points) to 94 s (bands at 320 k-points) on 16 vCPUs (AMD EPYC), summing to 9.1 min.", "BoltzTraP2, band interpolation and Boltzmann transport, 4 runs (12 atoms, 18 bands): from 5 s (58 irreducible k-points) to 11 s (826 irreducible k-points) on 4 vCPUs (AMD EPYC), summing to 30 s.", "Together these used 2.5 vCPU-hours."]}}